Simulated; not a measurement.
{"material": "amorphous In₄₅Al₂₈Ga₂₇ oxide", "family": "amorphous oxide semiconductors", "design": {"base": "In", "second": "Ga", "second_percent": 27, "third": "Al", "third_percent": 28, "fourth": null, "fourth_percent": 0}, "nominal_atomic_percent": {"Al": 11.2, "Ga": 10.8, "In": 18.0, "O": 60.0}, "method": "One cell of this glass, which learned potentials quenched from the melt and DFT then relaxed. One cell's values scatter about the glass's. Springs kept the hot anions from pairing. So fast a quench leaves more disorder than a real glass has, and the composition may really crystallise or unmix. VASP then calculated the cells in r²SCAN+rVV10 at one k-point, without spin. A cell counts as relaxed if no force is over 0.15 eV/Å. A learned potential proposes how the ions follow a strain or a field, and directions in which it slides are pinned. That can leave one cell's modulus a fifth too high. The moduli are Voigt's averages, an upper bound. Neighbours are counted within 1.32 times the cation's usual distance to its three nearest anions, and their means are over the cations. The mean bond length averages each kind of bond's median. The formation energy is from the elements' crystals and molecules, whose runs had their own cutoff and k-meshes, with no correction. The electrons' responses are plain r²SCAN's. The spectrum is of independent electrons on a finer mesh, with the empty bands raised by HSE06's shift. Tauc's line is fitted where α is 30,000 to 200,000 per cm, and no gap is given where it ends well below the cells' lowest transitions. The index is at 633 nm, from ε∞ in a finite field, with that spectrum's dispersion.", "check_against_measurements": {"summary": "Against measurements on dense films and bulk glasses of oxides and oxynitrides, this method's mean error, and its root-mean-square error in a change, were: density 1% low and 5% (45 cases); Young's modulus 18% low and 21% (29 cases); index 1% high and 3% (34 cases); dielectric constant κ 3% low and 37% (76 cases); Tauc gap 13% low and 23% (31 cases, and 1 with no value). Over amorphous materials of all sorts, they were 1% high and 2% for 50 bond lengths, and 1% high and 13% for 53 coordination numbers. No formation energy or thermal conductivity was compared.", "properties": {"density": {"bar": "met", "least_change_taken_as_resolved": "12%"}, "Young's modulus": {"bar": "missed, with an error in a change of 21% (23% among films), against a bar of 11% and 64% for predicting no change", "least_change_taken_as_resolved": "26%"}, "refractive index": {"bar": "missed, with an error in a change of 4.1% among films, against a bar of 3.5% and 19% for predicting no change", "least_change_taken_as_resolved": "7%"}, "dielectric constant κ": {"bar": "missed, with an error in a change of 37% (45% among films), against a bar of 15% and 90% for predicting no change", "least_change_taken_as_resolved": "57%"}, "mean bond length": {"bar": "missed, with an error in a change of 2.7% among films, against a bar of 2% and 22% for predicting no change", "least_change_taken_as_resolved": "4%"}, "mean coordination number": {"bar": "missed, with an error in a change of 13% (15% among films), against a bar of 10% and 69% for predicting no change", "least_change_taken_as_resolved": "17%"}}}, "atoms_in_the_cell": {"Al": 11, "Ga": 11, "In": 18, "O": 60}, "density_g_per_cm3": 5.434, "youngs_modulus_gpa": 116.224, "mean_coordination": 5.0, "mean_bond_length_angstrom": 2.002, "formation_energy_ev_per_atom": -2.226, "bulk_modulus_gpa": 100.487, "shear_modulus_gpa": 44.454, "failures": [], "structure_from_the_learned_potential": {"cubic_cell_side_angstrom": 10.786, "positions_angstrom": {"Al": [[7.143, 2.246, 2.961], [8.371, 6.422, 9.263], [3.18, 6.789, 2.325], [0.869, 3.38, 6.305], [6.034, 8.809, 9.372], [3.361, 1.435, 5.722], [9.909, 3.517, 3.596], [4.111, 9.114, 0.843], [3.332, 7.574, 4.77], [4.609, 0.733, 2.923], [6.146, 3.106, 6.104]], "Ga": [[1.946, 5.824, 7.239], [0.032, 0.899, 8.011], [0.128, 4.162, 9.279], [1.485, 1.432, 3.766], [8.8, 7.98, 1.542], [7.223, 9.919, 3.279], [7.09, 3.395, 8.949], [4.315, 3.636, 1.804], [9.626, 9.281, 9.687], [1.537, 9.937, 9.901], [2.986, 1.28, 0.371]], "In": [[5.48, 9.854, 5.942], [3.731, 3.847, 9.021], [6.63, 6.487, 3.91], [10.285, 9.838, 4.805], [5.877, 5.944, 0.224], [5.496, 6.506, 7.209], [8.454, 7.805, 6.494], [10.712, 6.627, 4.248], [3.819, 4.596, 5.009], [8.347, 1.344, 5.97], [2.963, 9.153, 7.54], [5.387, 1.052, 8.476], [7.305, 0.184, 0.097], [0.938, 9.328, 1.813], [2.722, 6.814, 10.03], [8.742, 4.74, 1.14], [9.028, 4.813, 6.579], [1.247, 4.283, 1.623]], "O": [[1.977, 6.125, 1.099], [6.714, 1.952, 10.0], [2.849, 8.652, 2.058], [9.01, 6.651, 0.306], [5.866, 4.956, 5.572], [5.545, 10.382, 3.873], [0.476, 5.243, 6.136], [5.739, 9.409, 0.229], [9.755, 0.285, 9.328], [7.217, 2.569, 4.679], [4.309, 7.181, 0.822], [7.567, 4.771, 10.031], [0.276, 2.774, 7.946], [0.659, 2.847, 3.081], [3.184, 9.071, 10.019], [5.395, 2.346, 2.577], [10.299, 5.1, 2.851], [1.974, 6.932, 3.851], [9.719, 5.307, 8.547], [6.397, 0.945, 6.576], [6.821, 10.283, 8.871], [4.084, 0.155, 1.365], [4.566, 7.078, 3.619], [1.437, 0.312, 0.511], [7.835, 3.169, 7.203], [1.918, 7.431, 8.151], [0.41, 8.666, 10.575], [8.257, 10.254, 4.76], [4.38, 5.873, 8.885], [3.234, 0.946, 3.969], [4.533, 2.679, 5.442], [3.423, 9.105, 5.521], [10.207, 8.237, 2.783], [7.392, 8.188, 2.73], [3.924, 0.349, 6.993], [4.741, 4.206, 0.155], [8.705, 9.494, 0.499], [5.019, 8.576, 7.887], [9.028, 8.034, 8.523], [1.638, 1.901, 5.612], [6.772, 7.271, 9.698], [1.45, 10.489, 8.183], [7.557, 6.11, 7.548], [9.963, 3.214, 5.341], [10.513, 3.85, 0.232], [3.455, 4.803, 2.955], [3.49, 6.411, 6.121], [6.514, 7.988, 5.689], [8.627, 6.152, 4.936], [1.838, 4.906, 9.135], [8.599, 3.094, 2.488], [0.562, 10.723, 3.355], [2.571, 4.042, 6.759], [7.388, 0.635, 2.189], [6.858, 5.405, 2.068], [2.73, 2.762, 1.378], [10.416, 8.091, 5.782], [3.609, 1.762, 9.503], [5.474, 3.27, 7.921], [10.115, 0.451, 6.385]]}}, "structure_relaxed_by_dft": {"cubic_cell_side_angstrom": 10.772, "positions_angstrom": {"Al": [[7.137, 2.238, 2.961], [8.363, 6.414, 9.244], [3.174, 6.784, 2.322], [0.868, 3.374, 6.294], [6.032, 8.802, 9.365], [3.362, 1.434, 5.713], [9.895, 3.52, 3.593], [4.113, 9.097, 0.844], [3.326, 7.573, 4.764], [4.604, 0.72, 2.915], [6.137, 3.106, 6.095]], "Ga": [[1.942, 5.825, 7.235], [0.037, 0.902, 7.994], [0.12, 4.154, 9.278], [1.488, 1.429, 3.75], [8.79, 7.958, 1.54], [7.221, 9.888, 3.281], [7.08, 3.399, 8.933], [4.317, 3.631, 1.798], [9.614, 9.262, 9.672], [1.531, 9.925, 9.888], [2.977, 1.272, 0.364]], "In": [[5.484, 9.842, 5.936], [3.715, 3.845, 8.997], [6.616, 6.467, 3.915], [10.277, 9.813, 4.789], [5.863, 5.941, 0.223], [5.495, 6.502, 7.204], [8.442, 7.812, 6.47], [10.699, 6.617, 4.247], [3.808, 4.601, 5.003], [8.342, 1.336, 5.972], [2.966, 9.148, 7.534], [5.387, 1.043, 8.469], [7.319, 0.193, 0.105], [0.931, 9.307, 1.812], [2.681, 6.821, 10.023], [8.723, 4.729, 1.141], [9.019, 4.808, 6.562], [1.247, 4.287, 1.628]], "O": [[1.955, 6.133, 1.105], [6.713, 1.953, 9.993], [2.848, 8.646, 2.062], [9.008, 6.635, 0.294], [5.862, 4.951, 5.558], [5.537, 10.358, 3.866], [0.481, 5.235, 6.116], [5.749, 9.39, 0.245], [9.729, 0.287, 9.31], [7.209, 2.556, 4.68], [4.293, 7.169, 0.82], [7.558, 4.775, 10.021], [0.273, 2.78, 7.936], [0.667, 2.866, 3.091], [3.191, 9.074, 10.005], [5.394, 2.328, 2.572], [10.274, 5.103, 2.84], [1.971, 6.921, 3.849], [9.708, 5.305, 8.532], [6.395, 0.941, 6.571], [6.833, 10.272, 8.867], [4.084, 0.148, 1.354], [4.555, 7.065, 3.614], [1.413, 0.314, 0.518], [7.828, 3.162, 7.189], [1.897, 7.443, 8.139], [0.42, 8.625, 10.557], [8.235, 10.195, 4.796], [4.35, 5.878, 8.863], [3.237, 0.934, 3.965], [4.526, 2.684, 5.428], [3.415, 9.108, 5.508], [10.189, 8.228, 2.798], [7.374, 8.152, 2.727], [3.919, 0.357, 6.99], [4.732, 4.2, 0.139], [8.71, 9.486, 0.511], [5.019, 8.579, 7.878], [9.012, 8.025, 8.499], [1.645, 1.909, 5.603], [6.762, 7.259, 9.674], [1.459, 10.487, 8.167], [7.555, 6.103, 7.53], [9.953, 3.207, 5.334], [10.488, 3.825, 0.246], [3.437, 4.802, 2.943], [3.488, 6.415, 6.117], [6.489, 7.965, 5.677], [8.617, 6.151, 4.923], [1.828, 4.91, 9.142], [8.586, 3.089, 2.489], [0.548, 10.715, 3.336], [2.571, 4.036, 6.765], [7.405, 0.628, 2.201], [6.837, 5.379, 2.07], [2.72, 2.758, 1.375], [10.417, 8.079, 5.786], [3.604, 1.759, 9.482], [5.463, 3.271, 7.905], [10.123, 0.458, 6.354]]}}, "run_times": ["melt and quench on the learned potential PET-MAD-S 1.6 (with VASP's single points, to correct its pressure), 6 runs (100 atoms): 3,526 to 5,759 s each on 16 vCPUs (AMD EPYC).", "r²SCAN+rVV10 relaxation in VASP, 6 runs (100 atoms): 935 to 8,832 s each on 16 vCPUs (AMD EPYC, Intel Xeon).", "r²SCAN response to a field in VASP, 4 runs (100 atoms): 2,094 to 2,925 s each on 16 vCPUs (AMD EPYC).", "r²SCAN+rVV10 force constants in VASP, 4 runs (100 atoms): 2,386 to 3,925 s each on 16 vCPUs (AMD EPYC).", "r²SCAN+rVV10 elastic constants in VASP, 6 runs (100 atoms): 2,307 to 12,705 s each on 16 vCPUs (AMD EPYC, Intel Xeon).", "HSE06 levels in VASP, 4 runs (100 atoms): 287 to 360 s each on 16 vCPUs (AMD EPYC).", "r²SCAN optical spectrum in VASP, 4 runs (100 atoms): 1,172 to 2,457 s each on 16 vCPUs (AMD EPYC, Intel Xeon)."]}